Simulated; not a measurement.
{"formula": "Cs2LiNpI6", "space_group": "R-3m", "property": "electric field gradients and quadrupole couplings", "method": {"name": "r²SCAN+U (U = 1 eV on Np)", "program": "dft", "known_error": "In our tests on 74 crystals, none a known magnet or with a U, 83 quadrupole couplings lay typically 10% from the measured ones, but small ones can be far off, and in four salts with nearly degenerate d orbitals Fe's Mössbauer splittings were mostly 1.6 to 3 times too large."}, "notes": ["The gradients are for atoms at rest. Vzz is the tensor's principal value of largest size. A coupling is the size of eQVzz/h, for the isotope's tabulated quadrupole moment Q (Stone, IAEA, INDC(NDS)-0833, 2021). A site's number counts its element's sites in the structure's order.", "Spin–orbit coupling is left out, which can move the gradients at and beside Np and I. In our tests it moved some heavy elements' by next to nothing, and Bi's in Bi₂Se₃ by over half.", "The gradients are those of the magnetic state, whose order, uneven filling of the orbitals or slight distortion can give a site a gradient or an asymmetry that the structure's symmetry forbids. Where it makes a site's atoms differ, the largest is given. An NQR line leaves out the hyperfine field of that order, which would split it.", "The remaining notes are on the crystal's structure and ground state.", "The ground state's moments on neptunium are the spins alone, without the orbital moments that spin–orbit coupling brings. The real moments on neptunium, and their order, may be quite different, or they may vanish.", "r²SCAN+U can choose the wrong magnetic order, or give one to a crystal that really has none."], "caution": "Some of these results are doubtful; see the notes after them.", "values": {"sites": {"Cs1": {"Vzz_1e21_V_per_m2": 1.12, "asymmetry": 0.0, "isotope": "133Cs", "quadrupole_coupling_size_MHz": 0.093, "highest_NQR_line_MHz": 0.02}, "Cs2": {"Vzz_1e21_V_per_m2": 0.68, "asymmetry": 0.0, "isotope": "133Cs", "quadrupole_coupling_size_MHz": 0.056, "highest_NQR_line_MHz": 0.012}, "Li1": {"Vzz_1e21_V_per_m2": 0.0}, "Li2": {"Vzz_1e21_V_per_m2": 0.015, "asymmetry": 0.0, "isotope": "7Li", "quadrupole_coupling_size_MHz": 0.014, "highest_NQR_line_MHz": 0.007}, "Np": {"Vzz_1e21_V_per_m2": null}, "I1": {"Vzz_1e21_V_per_m2": 12.9, "asymmetry": 0.01, "Vzz_axis": "along its bonds to Li and Np", "isotope": "127I", "quadrupole_coupling_size_MHz": 215, "highest_NQR_line_MHz": 64.4}, "I2": {"Vzz_1e21_V_per_m2": 8.85, "asymmetry": 0.81, "Vzz_axis": "at 60° to its shortest bond (to Li)", "isotope": "127I", "quadrupole_coupling_size_MHz": 147, "highest_NQR_line_MHz": 40.2}}}, "structure": {"cell": {"a": 8.533, "c": 43.153}, "sites": [["Cs", "6c", 0, 0, 0.1243], ["Cs", "6c", 0, 0, 0.2927], ["Li", "3a", 0, 0, 0], ["Li", "3b", 0, 0, 0.5], ["Np", "6c", 0, 0, 0.4154], ["I", "18h", 0.1629, 0.8371, 0.0402], ["I", "18h", 0.1672, 0.8328, 0.4592]], "relaxed_in": "r²SCAN+U (U = 1 eV on Np)", "starting_structure": "a calculated one from the Alexandria database"}, "ground_state": {"method": "r²SCAN+U", "program": "dft", "energy_above_hull_meV_per_atom": 7, "magnetic_order": "ferromagnetic", "kind_of_order_is_decided_in_this_method": false}, "notes_on_the_results": {"notes": ["In 10²¹ V/m², Vzz comes out as −7.4 (asymmetry 0.00) at Np. That isn't given as a value, since the f shell may be partly filled, and this calculation can't be relied on for which of its orbitals are filled.", "By Löwdin's projections, I1's p orbital along the axis of Vzz holds 1.74 electrons, and the two across it 1.84 each on average; I2's p orbital along the axis of Vzz holds 1.73 electrons, and the two across it 1.83 each on average. These counts move charge from anions to cations, so they compare only between sites with like neighbours, and to about 0.03 electron. In our tests an imbalance of under 0.2 electron followed the gradient poorly.", "At Li1, Vzz is under 0.005 in size, and is counted as zero.", "Where the asymmetry is near 1, Vzz's sign and axis say little.", "The remaining notes are on the crystal's structure and ground state.", "The competing phase LiI in space group P6_3mc has its ions in tetrahedra, and isn't the usual form, which is rock salt.", "The magnetic order is undecided, since the lowest states are too close to rank with confidence. The spins lie 7.3 Å or more apart and hardly couple, so they would be paramagnetic at all but the lowest temperatures.", "The electrons with a U may settle in several states, and this is the lowest that a search found in this cell."]}, "run_times": {"this_property": ["r²SCAN+U single point with electric field gradients (20 atoms, 128 k-points, spin-polarised): 2.1 min on 16 vCPUs (Intel Xeon).", "r²SCAN+U single point (20 atoms, 128 k-points, spin-polarised): 2.7 min on 16 vCPUs (Intel Xeon).", "Together these used 77 vCPU-minutes."]}}